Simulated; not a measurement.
{"formula": "MgRh2Ga", "space_group": "P4/mmm", "property": "plasma frequency and Fermi velocity", "method": {"name": "r²SCAN", "program": "The DFT code and BoltzTraP2 26.3.1", "known_error": "In our tests on 28 metals, its plasma frequencies missed the measured ones by 13% in the median and were mostly too high, most of all in the magnets Fe and FeSn, at 1.7 and 2.6 times the measured."}, "notes": ["BoltzTraP2 interpolated the bands from 324 irreducible k-points. The sums over the Fermi surface are at 300 K, without spin–orbit coupling. The plasma frequency is Drude's, unscreened. All electrons are taken to have one mean free path λ, which isn't calculated. Correlations that make electrons heavier are left out."], "structure": {"cell": {"a": 3.035, "c": 6.103}, "sites": [["Mg", "1a", 0, 0, 0], ["Rh", "2h", 0.5, 0.5, 0.2658], ["Ga", "1b", 0, 0, 0.5]], "relaxed_in": "r²SCAN", "starting_structure": "a calculated one from the Open Quantum Materials Database"}, "values": {"plasma_frequency_eV": 5.72, "rms_fermi_velocity_1e5_m_per_s": 8.04, "resistivity_times_mean_free_path_1e-16_ohm_m2": 12.6, "lowest_plasma_frequency_eV": 5.16, "highest_plasma_frequency_eV": 5.98, "resistivity_times_mean_free_path_along_best_axis_1e-16_ohm_m2": 11.5, "resistivity_times_mean_free_path_along_worst_axis_1e-16_ohm_m2": 15.3}, "ground_state": {"method": "r²SCAN", "program": "dft", "energy_above_hull_meV_per_atom": 19, "magnetic_order": "none"}, "notes_on_the_results": {"notes": ["The plasma frequency is 5.98 eV in the ab plane and 5.16 along c, with a root mean square of 5.72. On their own k-mesh, these sums have 0.27 states per eV and atom at the Fermi level.", "The resistivity times λ is 11.5 × 10⁻¹⁶ Ω m² in the ab plane and 15.3 along c, with a harmonic mean of 12.6.", "The remaining notes are on the crystal's structure and ground state.", "The crystal lies 19 meV per atom above another structure of this formula, one from the Materials Project in space group Fm-3m."]}, "run_times": {"this_property": ["r²SCAN single point with band energies, 3 runs (4 atoms, 810 k-points): from 5 s (bands at 126 k-points) to 6 s (bands at 324 k-points) on 4 vCPUs (AMD EPYC), summing to 16 s.", "BoltzTraP2, band interpolation and Boltzmann transport, 2 runs (4 atoms): 14 s (6 bands, 324 irreducible k-points) and 15 s (5 bands, 126 irreducible k-points) on 4 vCPUs (AMD EPYC).", "Together these used 3.0 vCPU-minutes."]}}